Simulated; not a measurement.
{"material": "amorphous Si₅₉B₄₁ oxide", "family": "silicate glasses and oxynitrides", "design": {"base": "Si", "second": "B", "second_percent": 41, "third": null, "third_percent": 0, "fourth": null, "fourth_percent": 0, "nitrogen": 0}, "nominal_atomic_percent": {"B": 14.67, "O": 64.22, "Si": 21.11}, "method": "One cell of this glass, which learned potentials quenched from the melt and DFT then relaxed. One cell's values scatter about the glass's. Springs kept the hot anions from pairing. So fast a quench leaves more disorder than a real glass has, and the composition may really crystallise or unmix. VASP then calculated the cells in r²SCAN+rVV10 at one k-point, without spin. A cell counts as relaxed if no force is over 0.15 eV/Å. A learned potential proposes how the ions follow a strain or a field, and directions in which it slides are pinned. That can leave one cell's modulus a fifth too high. The moduli are Voigt's averages, an upper bound. Neighbours are counted within 1.32 times the cation's usual distance to its three nearest anions, and their means are over the cations. The mean bond length averages each kind of bond's median. The formation energy is from the elements' crystals and molecules, whose runs had their own cutoff and k-meshes, with no correction. The electrons' responses are plain r²SCAN's. The spectrum is of independent electrons on a finer mesh, with the empty bands raised by HSE06's shift. Tauc's line is fitted where α is 30,000 to 200,000 per cm, and no gap is given where it ends well below the cells' lowest transitions. The index is at 633 nm, from ε∞ in a finite field, with that spectrum's dispersion.", "check_against_measurements": {"summary": "Against measurements on dense films and bulk glasses of oxides and oxynitrides, this method's mean error, and its root-mean-square error in a change, were: density 1% low and 5% (45 cases); Young's modulus 18% low and 21% (29 cases); index 1% high and 3% (34 cases); dielectric constant κ 3% low and 37% (76 cases); Tauc gap 13% low and 23% (31 cases, and 1 with no value). Over amorphous materials of all sorts, they were 1% high and 2% for 50 bond lengths, and 1% high and 13% for 53 coordination numbers. No formation energy or thermal conductivity was compared.", "properties": {"density": {"bar": "met", "least_change_taken_as_resolved": "12%"}, "Young's modulus": {"bar": "missed, with an error in a change of 21% (23% among films), against a bar of 11% and 64% for predicting no change", "least_change_taken_as_resolved": "26%"}, "refractive index": {"bar": "missed, with an error in a change of 4.1% among films, against a bar of 3.5% and 19% for predicting no change", "least_change_taken_as_resolved": "7%"}, "dielectric constant κ": {"bar": "missed, with an error in a change of 37% (45% among films), against a bar of 15% and 90% for predicting no change", "least_change_taken_as_resolved": "57%"}, "Tauc gap": {"bar": "missed, with an error in a change of 23%, against a bar of 9% and 39% for predicting no change", "least_change_taken_as_resolved": "26%"}, "mean bond length": {"bar": "missed, with an error in a change of 2.7% among films, against a bar of 2% and 22% for predicting no change", "least_change_taken_as_resolved": "4%"}, "mean coordination number": {"bar": "missed, with an error in a change of 13% (15% among films), against a bar of 10% and 69% for predicting no change", "least_change_taken_as_resolved": "17%"}}}, "atoms_in_the_cell": {"B": 14, "O": 63, "Si": 21}, "density_g_per_cm3": 2.176, "youngs_modulus_gpa": 45.077, "mean_coordination": 3.6, "mean_bond_length_angstrom": 1.537, "formation_energy_ev_per_atom": -2.791, "static_dielectric_constant": 3.667, "refractive_index": 1.479, "tauc_gap_ev": 8.154, "bulk_modulus_gpa": 28.759, "shear_modulus_gpa": 18.194, "electronic_dielectric_constant": 2.166, "hse06_gap_between_levels_at_gamma_ev": 7.414, "failures": [], "structure_from_the_learned_potential": {"cubic_cell_side_angstrom": 11.022, "positions_angstrom": {"B": [[9.952, 5.218, 4.836], [1.083, 3.994, 4.501], [2.105, 5.556, 8.697], [3.469, 5.353, 2.332], [8.318, 7.982, 7.398], [5.266, 9.393, 8.938], [4.528, 3.247, 1.283], [4.731, 8.939, 6.53], [7.111, 0.578, 1.421], [7.01, 10.375, 3.629], [0.017, 3.548, 2.331], [9.37, 1.577, 2.17], [4.553, 5.692, 9.253], [5.657, 3.673, 4.782]], "O": [[10.595, 10.577, 5.135], [8.169, 4.6, 7.735], [3.928, 10.418, 0.984], [2.105, 9.879, 4.81], [0.284, 5.091, 4.718], [0.318, 8.04, 4.946], [4.381, 10.362, 9.322], [0.705, 9.587, 0.806], [9.937, 2.806, 2.076], [3.929, 0.186, 3.533], [2.683, 8.683, 10.391], [10.767, 0.977, 0.11], [9.377, 6.399, 4.486], [0.875, 3.245, 3.382], [4.978, 7.908, 5.663], [10.904, 7.073, 2.486], [1.543, 4.448, 9.361], [4.494, 5.923, 3.019], [3.572, 4.152, 1.683], [0.205, 4.636, 1.525], [2.292, 6.024, 2.371], [9.355, 8.864, 7.531], [1.89, 0.783, 1.851], [6.588, 10.821, 2.409], [8.75, 10.386, 10.432], [5.077, 8.667, 7.821], [8.052, 7.089, 8.408], [1.119, 6.055, 7.851], [7.164, 0.237, 8.518], [6.702, 5.788, 1.608], [10.501, 10.992, 8.659], [10.613, 3.749, 7.5], [4.473, 3.008, 4.61], [6.563, 0.434, 0.165], [0.145, 8.545, 9.475], [6.312, 4.132, 3.674], [8.827, 1.884, 9.513], [2.063, 3.732, 5.404], [5.021, 5.962, 10.507], [9.398, 8.949, 3.462], [0.992, 6.877, 0.232], [5.353, 5.044, 8.352], [4.346, 10.176, 6.092], [7.523, 5.163, 10.253], [6.148, 3.923, 6.037], [9.196, 4.172, 5.316], [9.963, 5.473, 9.374], [2.102, 0.217, 10.345], [2.85, 1.228, 5.689], [6.385, 9.17, 9.717], [6.731, 6.679, 4.116], [8.133, 1.46, 1.6], [4.34, 1.927, 1.564], [8.484, 2.151, 6.949], [3.954, 3.132, 7.183], [5.633, 3.641, 0.552], [6.444, 9.256, 4.109], [3.315, 6.095, 8.866], [8.029, 10.992, 4.322], [10.013, 0.51, 2.759], [7.582, 8.03, 6.243], [0.875, 9.438, 7.12], [6.335, 2.649, 8.388]], "Si": [[9.53, 10.517, 3.931], [10.256, 7.615, 3.836], [3.346, 10.869, 5.009], [7.684, 1.76, 8.32], [8.391, 5.617, 8.977], [3.324, 10.176, 10.513], [9.12, 3.641, 6.836], [6.485, 7.948, 5.052], [7.188, 10.547, 10.004], [0.855, 6.111, 1.651], [3.309, 2.763, 5.734], [1.064, 0.155, 0.593], [3.53, 0.598, 2.015], [6.238, 5.128, 0.201], [0.17, 4.864, 8.525], [9.735, 0.588, 9.941], [10.71, 9.437, 8.219], [6.086, 5.636, 3.094], [0.725, 9.486, 5.52], [1.118, 8.404, 10.752], [5.458, 3.681, 7.502]]}}, "structure_relaxed_by_dft": {"cubic_cell_side_angstrom": 11.011, "positions_angstrom": {"B": [[9.93, 5.198, 4.824], [1.082, 3.976, 4.501], [2.105, 5.567, 8.678], [3.473, 5.349, 2.33], [8.315, 7.985, 7.381], [5.263, 9.367, 8.939], [4.533, 3.24, 1.278], [4.721, 8.901, 6.53], [7.081, 0.592, 1.419], [6.984, 10.375, 3.628], [0.024, 3.536, 2.326], [9.351, 1.575, 2.159], [4.555, 5.707, 9.24], [5.654, 3.673, 4.777]], "O": [[10.581, 10.574, 5.124], [8.168, 4.591, 7.718], [3.924, 10.406, 0.991], [2.098, 9.867, 4.8], [0.271, 5.067, 4.708], [0.301, 8.036, 4.953], [4.384, 10.344, 9.323], [0.701, 9.586, 0.808], [9.923, 2.804, 2.084], [3.932, 0.184, 3.542], [2.679, 8.676, 10.387], [10.757, 0.991, 0.12], [9.358, 6.385, 4.484], [0.886, 3.233, 3.374], [4.98, 7.872, 5.664], [10.9, 7.059, 2.495], [1.544, 4.445, 9.341], [4.502, 5.913, 3.021], [3.579, 4.15, 1.676], [0.214, 4.627, 1.521], [2.295, 6.02, 2.366], [9.349, 8.873, 7.523], [1.896, 0.787, 1.859], [6.549, 10.833, 2.414], [8.742, 10.385, 10.433], [5.062, 8.636, 7.827], [8.052, 7.082, 8.384], [1.109, 6.056, 7.827], [7.157, 0.229, 8.508], [6.711, 5.779, 1.6], [10.493, 10.996, 8.659], [10.606, 3.738, 7.479], [4.466, 3.009, 4.611], [6.543, 0.436, 0.158], [0.142, 8.543, 9.465], [6.313, 4.127, 3.665], [8.809, 1.892, 9.51], [2.054, 3.717, 5.413], [5.028, 5.969, 10.498], [9.378, 8.936, 3.459], [0.988, 6.874, 0.233], [5.353, 5.055, 8.336], [4.343, 10.142, 6.087], [7.518, 5.153, 10.226], [6.147, 3.93, 6.03], [9.176, 4.147, 5.3], [9.96, 5.47, 9.359], [2.102, 0.22, 10.339], [2.857, 1.218, 5.698], [6.389, 9.15, 9.713], [6.743, 6.681, 4.1], [8.111, 1.465, 1.598], [4.353, 1.923, 1.578], [8.473, 2.132, 6.94], [3.953, 3.135, 7.183], [5.634, 3.635, 0.54], [6.419, 9.257, 4.113], [3.312, 6.105, 8.863], [8.017, 10.983, 4.318], [9.993, 0.493, 2.734], [7.581, 8.042, 6.227], [0.877, 9.446, 7.114], [6.327, 2.652, 8.379]], "Si": [[9.513, 10.506, 3.92], [10.235, 7.603, 3.835], [3.346, 10.848, 5.013], [7.671, 1.756, 8.315], [8.388, 5.614, 8.957], [3.324, 10.167, 10.509], [9.11, 3.621, 6.82], [6.48, 7.94, 5.044], [7.18, 10.534, 9.999], [0.857, 6.104, 1.648], [3.305, 2.756, 5.738], [1.064, 0.168, 0.602], [3.538, 0.598, 2.026], [6.243, 5.121, 0.196], [0.173, 4.854, 8.506], [9.724, 0.601, 9.941], [10.7, 9.442, 8.213], [6.097, 5.632, 3.088], [0.721, 9.484, 5.515], [1.112, 8.4, 10.744], [5.455, 3.69, 7.494]]}}, "run_times": ["melt and quench on the learned potential PET-MAD-S 1.6 (with VASP's single points, to correct its pressure), 2 runs (98 atoms): 6,881 to 7,261 s each on 4 vCPUs (AMD EPYC).", "r²SCAN+rVV10 relaxation in VASP, 6 runs (98 to 103 atoms): 209 to 1,478 s each on 16 vCPUs (AMD EPYC, Intel Xeon).", "r²SCAN response to a field in VASP, 4 runs (98 to 103 atoms): 693 to 1,328 s each on 16 vCPUs (AMD EPYC, Intel Xeon).", "r²SCAN response to a field in VASP (again, by damped steps, as the Born charges had missed their sum rule), 3 runs (98 to 103 atoms): 842 to 2,381 s each on 16 vCPUs (AMD EPYC, Intel Xeon).", "r²SCAN+rVV10 force constants in VASP, 4 runs (98 to 103 atoms): 321 to 613 s each on 16 vCPUs (AMD EPYC, Intel Xeon).", "r²SCAN+rVV10 elastic constants in VASP, 6 runs (98 to 103 atoms): 625 to 2,068 s each on 16 vCPUs (AMD EPYC, Intel Xeon).", "HSE06 levels in VASP, 4 runs (98 to 103 atoms): 84 to 139 s each on 16 vCPUs (AMD EPYC).", "r²SCAN optical spectrum in VASP, 4 runs (98 to 103 atoms): 345 to 473 s each on 16 vCPUs (AMD EPYC, Intel Xeon).", "melt and quench on the learned potential PET-MAD-S 1.6, 4 runs (98 to 103 atoms): 3,128 to 8,639 s each on 4 vCPUs (AMD EPYC, Intel Xeon)."]}